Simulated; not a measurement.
{"formula": "Y2Be2GeO7", "space_group": "P-42_1m", "property": "surface energy and band edges", "of": {"face": "(2 0 1)", "termination": "half a plane of O, with half a plane of O at 0.36 Å and O at 0.55 Å beneath it as cut"}, "method": {"name": "r²SCAN on a slab, with HSE06 for the band edges that are marked so", "program": "dft", "known_error": "In our tests on ten faces, ionisation energies were on average 0.4 eV off in HSE06 and 0.8 in r²SCAN, and up to 1.1 and 1.7 too low (MgO), and seven faces' affinities 0.3 and 0.4 eV off on average, and up to 0.9 and 1.2; the surface energy is untested."}, "notes": ["The band edges are the crystal's own, and leave out the face's states in the gap.", "The cut isn't flat, but goes round some atoms.", "The cut breaks 13.4 Y–O (2.25 to 2.58 Å), 2.2 Be–O (1.69 Å) and 2.2 Ge–O (1.74 Å) bonds per nm², for the two new faces together.", "The slab is bare and stoichiometric. A learned potential (PET-OMat) chose its cut and starting positions, from which r²SCAN relaxed it, with its middle held. A reconstruction may have been missed.", "The remaining notes are on the crystal's structure and ground state.", "The gap in r²SCAN is typically 20 to 30% too narrow, by our tests."], "caution": "Some of these results are doubtful; see the notes after them.", "structure": {"cell": {"a": 7.393, "c": 4.785}, "sites": [["Y", "4e", 0.1585, 0.6585, 0.4949], ["Be", "4e", 0.3648, 0.8648, 0.0479], ["Ge", "2a", 0, 0, 0], ["O", "2c", 0, 0.5, 0.8138], ["O", "4e", 0.3577, 0.8577, 0.7182], ["O", "8f", 0.0814, 0.1711, 0.7842]], "relaxed_in": "r²SCAN", "starting_structure": "a measured one from the Crystallography Open Database", "slab": {"atoms": 144, "thickness_A": 17.6, "surface_cell": {"a": 7.39, "b": 12.09, "gamma": 90.0}}}, "values": {"surface_energy_J_per_m2": 1.37, "ionisation_energy_eV": 6.95, "electron_affinity_eV": 1.56, "ionisation_energy_hse06_eV": 7.68, "electron_affinity_hse06_eV": 1.24, "gap_at_face_eV": 4.21, "filled_surface_states_above_valence_top_eV": 0.6, "empty_surface_states_below_conduction_bottom_eV": 0.57, "tensile_surface_stress_averaged_over_directions_N_per_m": 1.8, "outer_atoms_move_out_from_slab_middle_A": {"O": -0.29}}, "ground_state": {"method": "r²SCAN", "program": "dft", "energy_above_hull_meV_per_atom": 0, "magnetic_order": "none"}, "notes_on_the_results": {"notes": ["Relaxing moves O atoms by up to 1.5 Å, so the values are of a face that has rearranged, and may no longer end as it was cut.", "Another cut of this face gives 1.35 J/m²."]}, "run_times": {"this_property": ["The learned potential PET-OMat, first guess at the structure, which DFT may not use (24 atoms): 7 s on 4 vCPUs (Intel Xeon).", "The learned potential PET-OMat, screening and relaxations of candidate slabs, 4 runs (at most 128 atoms): from 2.6 min (1 face) to 11 min (12 faces) on 16 vCPUs (AMD EPYC), summing to 22 min.", "r²SCAN relaxation in a fixed cell (48 atoms, 12 k-points, cell with vacuum, 5 steps): 62 s on 4 vCPUs (Intel Xeon 6975P-C).", "r²SCAN relaxation in a fixed cell (96 atoms, 6 k-points, cell with vacuum, 8 steps): 67 s on 16 vCPUs (AMD EPYC).", "r²SCAN single point, 4 runs: from 14 s (24 atoms, 60 k-points) to 88 s (96 atoms, 6 k-points, cell with vacuum) on 4 vCPUs, summing to 3.4 min.", "r²SCAN relaxation in a fixed cell, 8 runs (cell with vacuum): from 22 s (72 atoms, 6 k-points, 8 steps) to 2.2 min (144 atoms, 6 k-points, 7 steps) on 16 vCPUs, summing to 7.7 min.", "r²SCAN single point, 15 runs: from 11 s (72 atoms, 4 k-points, cell with vacuum) to 2.1 min (72 atoms, 72 k-points, cell with vacuum) on 16 vCPUs, summing to 11 min.", "r²SCAN single point, 3 runs: from 15 s (24 atoms, 50 k-points) to 27 s (48 atoms, 6 k-points, cell with vacuum) on 4 vCPUs (AMD EPYC), summing to 58 s.", "r²SCAN single point with band energies, 5 runs (cell with vacuum): from 50 s (72 atoms, 15 k-points, bands at 22 k-points) to 2.8 min (144 atoms, 6 k-points, bands at 14 k-points) on 16 vCPUs, summing to 8.8 min.", "r²SCAN single point with band energies, 2 runs (24 atoms, bands at 1 k-point): 10 s (36 k-points) and 10 s (45 k-points) on 4 vCPUs (AMD EPYC).", "HSE06 single point with band energies (24 atoms, 36 k-points, bands at 1 k-point): 20 s on 16 vCPUs (AMD EPYC).", "HSE06 single point, 5 runs (cell with vacuum): from 39 s (48 atoms, 6 k-points) to 82 s (72 atoms, 4 k-points) on 16 vCPUs, summing to 5.9 min.", "Together these used 15 vCPU-hours.", "These runs were for 6 cuts of its faces together."]}}